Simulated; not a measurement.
{"material": "ZrRu on 6H-SiC(000-1)", "family": "contacts to silicon carbide", "design": {"semiconductor": "6H-SiC", "face": "(000-1)", "contact": "ZrRu"}, "name": "ZrRu on 6H-SiC(000-1)", "semiconductor": "6H-SiC", "semiconductor_face": "(000-1)", "contact": "ZrRu", "contact_structure": "relaxed from COD 1539013", "contact_space_group": "Pm-3m", "spin": "none, so any magnetic order is left out", "terminating_element": null, "segregated_element": null, "method": "Periodic cells of alternating semiconductor and contact, each with two interfaces and its own orientation of the contact, which takes the strain. The learned potential PET-MAD chose each cell's endings and arrangement. Our DFT code then relaxed all but the semiconductor's middle in r²SCAN (PAW, 480 eV). A barrier joins r²SCAN's Fermi level to the bulk's HSE06 band edges through the electrostatic potential in that middle, with spin–orbit coupling in the valence edge. It is the named face's, and the interface energy is the mean of that face's and the opposite one's. The interface energy is against the bulk semiconductor and the strained contact, whose strain energy is the learned potential's, at the chemical potentials given, which are in the middle of any range that is left free, and against the pure element for any added atoms. That with no reservoir has each cell at the potentials that favour it least, of those that the two crystals allow. A relaxation has settled once its forces are under 0.12 eV/Å and the next step promises under 0.03 eV, or once they are under 0.35 eV/Å and two steps have gained under 0.03 eV.", "check_against_measurements": {"summary": "This method failed its comparison with measurements on such contacts. Against 8 published barriers of cleanly laid or reacted contacts on bare 6H-SiC, it was 0.39 eV off (root mean square), and 0.18 eV too high on average. Seven more, on oxygen-covered 3C-SiC, were 0.71 eV too low. Over all 15, the difference between two contacts was 0.51 eV off, which is worse than the 0.41 eV of predicting none, and had the right sign in only 12 of 23 pairs that differ by 0.2 eV or more. Most compounds, and interface energies, are unchecked. The calculated gaps are 0.11 to 0.14 eV under the measured ones in Hara's thesis (Kyoto University). So these values are this method's, and aren't known to be a real contact's.", "properties": {}}, "notes": ["with one cell, the barrier is that of the arrangement found, and another search could give a different one", "on this polar face the barrier is rough, as the potential's slope in the semiconductor's middle is followed in a straight line to the face", "every interface is clean and at 0 K; the search lets the outer 3 to 4 Å of each crystal mix, which for a reactive metal can take up most or all of the contact, as that may be only 11 Å thick", "the search is short and can miss the lowest arrangement, and the barriers have no image lowering or band bending", "the k-mesh is shifted to leave out the zone's centre, so states at a band's very edge aren't sampled; a negative barrier means that the Fermi level lies in the band, and its size is rough", "VASP supplied the band edges' small steps from the k-mesh to the true extrema, and the spin–orbit shift", "the search could add or remove outer atoms, so the element that meets the contact needn't be the one that usually ends this face"], "electron_barrier_eV": 1.42, "hole_barrier_eV": 1.48, "hse06_band_gap_eV": 2.91, "interface_energy_J_per_m2": 1.79, "interface_energy_with_no_reservoir_J_per_m2": 2.24, "values_are": "means over the cells", "cells_without_a_result": 0, "barrier_standard_error_eV": 0.27, "barrier_standard_error_is": "from the 0.27 eV by which such a contact's cells usually scatter", "chemical_potentials_against_the_elements_eV": {"Si": -0.36, "C": -0.36, "Zr": -0.73, "Ru": -0.73}, "cells": [{"contact_face": "(111)", "contact_strains_percent": [2.0, 2.0], "area_angstrom2": 57.4, "formula": "C56Ru21Si63Zr20", "electron_barrier_eV": 1.42, "hole_barrier_eV": 1.48, "interface_energy_J_per_m2": 1.79, "rough_electron_barrier_at_the_opposite_face_eV": 1.51, "k_mesh": [4, 4, 1], "largest_force_eV_per_angstrom": 0.115, "relaxation_settled": true, "thickest_mixed_layer_angstrom": 0.0, "contact_atoms": 41, "contact_atoms_over_3.6_angstrom_from_the_semiconductors": 25, "structure_from_the_learned_potential": {"lattice_angstrom": [[6.153, 5.329, 0.0], [-7.692, 2.664, 0.0], [-3.401, 0.748, 35.018]], "species": ["Zr", "Zr", "Zr", "Ru", "Ru", "Ru", "Zr", "Zr", "Zr", "Ru", "Ru", "Ru", "Si", "Si", "Si", "Si", "Si", "Si", "Si", "Si", "Si", "C", "C", "C", "C", "C", "C", "C", "Si", "Si", "Si", "Si", "Si", "Si", "Si", "C", "C", "C", "C", "C", "C", "C", "Si", "Si", "Si", "Si", "Si", "Si", "Si", "C", "C", "C", "C", "C", "C", "C", "Si", "Si", "Si", "Si", "Si", "Si", "Si", "C", "C", "C", "C", "C", "C", "C", "Si", "Si", "Si", "Si", "Si", "Si", "Si", "C", "C", "C", "C", "C", "C", "C", "Si", "Si", "Si", "Si", "Si", "Si", "Si", "C", "C", "C", "C", "C", "C", "C", "Si", "Si", "Si", "Si", "Si", "Si", "Si", "C", "C", "C", "C", "C", "C", "C", "Si", "Si", "Si", "Si", "Si", "Si", "Si", "C", "C", "C", "C", "C", "C", "C", "Si", "Si", "Si", "Si", "Si", "Zr", "Zr", "Ru", "Ru", "Ru", "Zr", "Zr", "Zr", "Ru", "Ru", "Ru", "Zr", "Zr", "Zr", "Ru", "Ru", "Ru", "Zr", "Zr", "Zr", "Ru", "Ru", "Ru", "Zr", "Zr", "Zr", "Ru", "Ru", "Ru"], "cartesian_positions_angstrom": [[-0.524, 2.711, -15.393], [-3.619, 6.187, -15.391], [-5.086, 1.763, -15.39], [-3.082, 3.551, -14.626], [1.538, 4.438, -14.606], [-1.542, 7.994, -14.469], [-1.068, 5.522, -13.343], [-2.376, 0.83, -13.339], [-5.785, 4.305, -13.34], [-0.623, 2.935, -12.722], [-3.771, 5.983, -12.719], [-4.841, 1.733, -12.724], [1.534, 4.435, -12.362], [-3.075, 3.548, -12.367], [-0.049, 1.856, -10.546], [4.571, 4.362, -10.544], [0.091, 7.11, -10.547], [-4.579, 4.561, -10.426], [-3.195, 1.75, -10.424], [-1.454, 4.354, -10.426], [1.539, 4.443, -10.121], [-1.574, 0.866, -9.917], [-6.156, 3.599, -9.921], [-1.5, 6.201, -9.919], [-3.076, 3.555, -9.786], [0.0, 3.52, -9.629], [1.506, 6.238, -9.628], [3.107, 3.573, -9.627], [-1.554, 0.877, -7.954], [-6.156, 3.575, -7.955], [-1.519, 6.21, -7.955], [-3.076, 3.554, -7.874], [-0.01, 3.538, -7.792], [3.096, 3.553, -7.79], [1.53, 6.236, -7.792], [-1.538, 7.994, -7.335], [-3.041, 5.328, -7.251], [-4.63, 2.698, -7.253], [-1.558, 2.637, -7.252], [1.543, 2.653, -7.224], [-0.014, 5.334, -7.224], [3.087, 5.341, -7.224], [-4.621, 2.68, -5.354], [-3.059, 5.329, -5.352], [-1.546, 2.652, -5.353], [-0.008, 5.335, -5.341], [0.001, 0.002, -5.394], [1.54, 2.656, -5.341], [3.086, 5.336, -5.34], [-6.162, 3.548, -4.72], [3.083, 3.55, -4.722], [-3.076, 3.553, -4.72], [-1.538, 6.23, -4.721], [-1.528, 0.884, -4.721], [-0.005, 3.55, -4.721], [1.539, 6.224, -4.721], [-6.153, 3.553, -2.831], [3.077, 3.553, -2.831], [-3.077, 3.553, -2.831], [-1.538, 6.217, -2.831], [-1.538, 0.888, -2.831], [0.0, 3.553, -2.831], [1.538, 6.217, -2.831], [0.0, 1.776, -2.204], [1.538, 4.441, -2.204], [-4.615, 4.441, -2.204], [4.615, 4.441, -2.204], [-3.077, 1.776, -2.204], [-1.538, 4.441, -2.204], [0.0, 7.105, -2.204], [0.0, 1.776, -0.317], [1.538, 4.441, -0.317], [-4.615, 4.441, -0.317], [4.615, 4.441, -0.317], [-3.077, 1.776, -0.317], [-1.538, 4.441, -0.317], [0.0, 7.105, -0.317], [-4.615, 2.664, 0.307], [-3.077, 5.329, 0.307], [-1.538, 2.664, 0.307], [0.0, 5.329, 0.307], [0.0, 0.0, 0.307], [1.538, 2.664, 0.307], [3.077, 5.329, 0.307], [-4.615, 2.664, 2.2], [-3.077, 5.329, 2.2], [-1.538, 2.664, 2.2], [0.0, 5.329, 2.2], [0.0, 0.0, 2.2], [1.538, 2.664, 2.2], [3.077, 5.329, 2.2], [0.0, 1.776, 2.831], [1.538, 4.441, 2.831], [-4.615, 4.441, 2.831], [4.615, 4.441, 2.831], [-3.077, 1.776, 2.831], [-1.538, 4.441, 2.831], [0.0, 7.105, 2.831], [-0.004, 1.77, 4.721], [1.538, 4.43, 4.716], [-4.604, 4.439, 4.714], [4.613, 4.446, 4.714], [-3.081, 1.783, 4.726], [-1.54, 4.435, 4.73], [0.003, 7.101, 4.715], [-6.143, 3.552, 5.319], [3.082, 3.554, 5.337], [-3.078, 3.556, 5.374], [-1.542, 6.223, 5.344], [-1.552, 0.887, 5.355], [0.005, 3.545, 5.361], [1.538, 6.2, 5.347], [-6.097, 3.539, 7.193], [-1.558, 6.244, 7.224], [3.09, 3.552, 7.216], [1.549, 6.206, 7.233], [-1.559, 0.908, 7.259], [-0.006, 3.51, 7.262], [-3.092, 3.534, 7.301], [0.022, 0.046, 7.791], [-0.032, 5.339, 7.847], [1.584, 2.643, 7.843], [-4.622, 2.622, 7.865], [-1.546, 2.664, 7.883], [-3.076, 5.352, 7.876], [3.067, 5.298, 7.916], [0.136, 0.557, 9.596], [-0.526, 4.956, 9.619], [1.833, 2.55, 9.739], [-3.126, 5.477, 9.801], [3.016, 4.979, 9.856], [-5.234, 1.937, 10.0], [-1.709, 2.539, 10.19], [0.947, 4.269, 11.235], [5.039, 5.002, 11.278], [-3.938, 3.668, 11.301], [1.128, 1.564, 12.115], [-1.757, 5.25, 12.129], [2.753, 6.082, 12.302], [-1.348, 2.547, 13.02], [0.212, 6.969, 13.068], [3.239, 3.401, 13.185], [5.312, 5.143, 14.054], [0.728, 4.262, 14.031], [-3.925, 3.496, 14.023], [-1.841, 5.182, 14.935], [1.184, 1.619, 14.928], [2.759, 6.094, 14.992], [-1.362, 2.519, 15.88], [0.213, 6.961, 15.877], [3.257, 3.428, 15.897], [5.318, 5.18, 16.83], [0.701, 4.292, 16.828], [-3.918, 3.426, 16.826], [-1.859, 5.19, 17.721], [1.21, 1.634, 17.721], [2.753, 6.082, 17.794], [-1.37, 2.508, 18.709], [0.21, 6.956, 18.712], [3.258, 3.437, 18.73]]}, "structure_relaxed_in_r2scan": {"lattice_angstrom": [[6.153, 5.329, 0.0], [-7.692, 2.664, 0.0], [-3.373, 0.719, 34.993]], "species": ["Zr", "Zr", "Zr", "Ru", "Ru", "Ru", "Zr", "Zr", "Zr", "Ru", "Ru", "Ru", "Si", "Si", "Si", "Si", "Si", "Si", "Si", "Si", "Si", "C", "C", "C", "C", "C", "C", "C", "Si", "Si", "Si", "Si", "Si", "Si", "Si", "C", "C", "C", "C", "C", "C", "C", "Si", "Si", "Si", "Si", "Si", "Si", "Si", "C", "C", "C", "C", "C", "C", "C", "Si", "Si", "Si", "Si", "Si", "Si", "Si", "C", "C", "C", "C", "C", "C", "C", "Si", "Si", "Si", "Si", "Si", "Si", "Si", "C", "C", "C", "C", "C", "C", "C", "Si", "Si", "Si", "Si", "Si", "Si", "Si", "C", "C", "C", "C", "C", "C", "C", "Si", "Si", "Si", "Si", "Si", "Si", "Si", "C", "C", "C", "C", "C", "C", "C", "Si", "Si", "Si", "Si", "Si", "Si", "Si", "C", "C", "C", "C", "C", "C", "C", "Si", "Si", "Si", "Si", "Si", "Zr", "Zr", "Ru", "Ru", "Ru", "Zr", "Zr", "Zr", "Ru", "Ru", "Ru", "Zr", "Zr", "Zr", "Ru", "Ru", "Ru", "Zr", "Zr", "Zr", "Ru", "Ru", "Ru", "Zr", "Zr", "Zr", "Ru", "Ru", "Ru"], "cartesian_positions_angstrom": [[-0.53, 2.724, -15.388], [-3.624, 6.222, -15.38], [-5.11, 1.793, -15.388], [-3.091, 3.576, -14.639], [1.53, 4.461, -14.63], [-1.549, 8.025, -14.559], [-1.096, 5.576, -13.288], [-2.341, 0.837, -13.273], [-5.815, 4.287, -13.275], [-0.648, 2.964, -12.728], [-3.774, 5.969, -12.726], [-4.826, 1.755, -12.736], [1.519, 4.453, -12.36], [-3.081, 3.555, -12.354], [-0.04, 1.857, -10.54], [4.568, 4.368, -10.537], [0.088, 7.102, -10.541], [-4.579, 4.542, -10.409], [-3.181, 1.757, -10.412], [-1.465, 4.36, -10.413], [1.538, 4.44, -10.135], [-1.566, 0.872, -9.904], [-6.153, 3.586, -9.904], [-1.51, 6.201, -9.906], [-3.074, 3.553, -9.771], [0.002, 3.526, -9.634], [1.516, 6.229, -9.639], [3.098, 3.567, -9.636], [-1.555, 0.876, -7.943], [-6.153, 3.576, -7.944], [-1.519, 6.204, -7.946], [-3.077, 3.553, -7.865], [-0.013, 3.538, -7.8], [3.096, 3.551, -7.8], [1.53, 6.233, -7.802], [-1.536, 7.991, -7.328], [-3.046, 5.325, -7.242], [-4.627, 2.691, -7.244], [-1.558, 2.639, -7.243], [1.542, 2.658, -7.223], [-0.01, 5.33, -7.221], [3.082, 5.337, -7.223], [-4.623, 2.679, -5.35], [-3.061, 5.327, -5.349], [-1.547, 2.65, -5.35], [-0.008, 5.333, -5.341], [0.0, 0.001, -5.387], [1.539, 2.656, -5.342], [3.084, 5.334, -5.342], [-6.162, 3.55, -4.719], [3.081, 3.55, -4.72], [-3.076, 3.552, -4.717], [-1.538, 6.227, -4.719], [-1.531, 0.883, -4.718], [-0.005, 3.55, -4.72], [1.539, 6.223, -4.72], [-6.153, 3.553, -2.831], [3.077, 3.553, -2.831], [-3.077, 3.553, -2.831], [-1.538, 6.217, -2.831], [-1.538, 0.888, -2.831], [0.0, 3.553, -2.831], [1.538, 6.217, -2.831], [0.0, 1.776, -2.204], [1.538, 4.441, -2.204], [-4.615, 4.441, -2.204], [4.615, 4.441, -2.204], [-3.077, 1.776, -2.204], [-1.538, 4.441, -2.204], [0.0, 7.105, -2.204], [0.0, 1.776, -0.317], [1.538, 4.441, -0.317], [-4.615, 4.441, -0.317], [4.615, 4.441, -0.317], [-3.077, 1.776, -0.317], [-1.538, 4.441, -0.317], [0.0, 7.105, -0.317], [-4.615, 2.664, 0.307], [-3.077, 5.329, 0.307], [-1.538, 2.664, 0.307], [0.0, 5.329, 0.307], [0.0, 0.0, 0.307], [1.538, 2.664, 0.307], [3.077, 5.329, 0.307], [-4.615, 2.664, 2.2], [-3.077, 5.329, 2.2], [-1.538, 2.664, 2.2], [0.0, 5.329, 2.2], [0.0, 0.0, 2.2], [1.538, 2.664, 2.2], [3.077, 5.329, 2.2], [0.0, 1.776, 2.831], [1.538, 4.441, 2.831], [-4.615, 4.441, 2.831], [4.615, 4.441, 2.831], [-3.077, 1.776, 2.831], [-1.538, 4.441, 2.831], [0.0, 7.105, 2.831], [-0.008, 1.774, 4.723], [1.536, 4.437, 4.714], [-4.603, 4.444, 4.714], [4.613, 4.45, 4.712], [-3.078, 1.784, 4.725], [-1.54, 4.434, 4.731], [-0.001, 7.105, 4.712], [-6.144, 3.558, 5.315], [3.08, 3.56, 5.326], [-3.078, 3.558, 5.375], [-1.545, 6.224, 5.337], [-1.556, 0.887, 5.362], [0.008, 3.547, 5.363], [1.536, 6.206, 5.342], [-6.111, 3.546, 7.188], [-1.56, 6.238, 7.216], [3.084, 3.555, 7.2], [1.543, 6.206, 7.223], [-1.559, 0.913, 7.266], [-0.008, 3.517, 7.263], [-3.076, 3.541, 7.304], [0.016, 0.038, 7.794], [-0.037, 5.335, 7.851], [1.577, 2.651, 7.841], [-4.622, 2.632, 7.837], [-1.534, 2.662, 7.921], [-3.079, 5.358, 7.876], [3.061, 5.303, 7.908], [0.159, 0.443, 9.628], [-0.509, 5.052, 9.652], [1.892, 2.628, 9.722], [-3.207, 5.488, 9.788], [3.013, 4.907, 9.833], [-5.109, 1.98, 9.951], [-1.605, 2.583, 10.214], [0.949, 4.305, 11.259], [4.98, 5.008, 11.304], [-3.901, 3.692, 11.352], [1.139, 1.594, 12.092], [-1.769, 5.284, 12.12], [2.767, 6.137, 12.272], [-1.341, 2.593, 13.093], [0.199, 6.998, 13.134], [3.226, 3.423, 13.211], [5.309, 5.182, 14.048], [0.727, 4.293, 14.022], [-3.932, 3.512, 14.04], [-1.837, 5.209, 14.939], [1.184, 1.636, 14.93], [2.758, 6.133, 14.99], [-1.355, 2.541, 15.886], [0.215, 6.983, 15.878], [3.262, 3.449, 15.878], [5.324, 5.199, 16.8], [0.708, 4.31, 16.799], [-3.905, 3.447, 16.802], [-1.85, 5.207, 17.707], [1.224, 1.65, 17.708], [2.761, 6.081, 17.78], [-1.34, 2.515, 18.655], [0.218, 6.962, 18.662], [3.275, 3.423, 18.677]]}}], "notes_on_the_results": {"notes": ["the search could add or remove atoms at the chemical potentials given, as if from a reservoir, and the interface energy includes what that gained; had the two crystals been their only source, with pure elements left over, the same cells would give 2.24 J/m², or less if those elements reacted in turn"]}, "run_times": ["structure search with the learned potential PET-MAD, 2 runs (160 to 188 atoms): 773 to 872 s each on 16 vCPUs (AMD EPYC).", "r²SCAN relaxation in our DFT code (160 atoms): 290 s on 16 vCPUs (Intel Xeon).", "r²SCAN single point in our DFT code (160 atoms): 625 s on 16 vCPUs (Intel Xeon)."]}